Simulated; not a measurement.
{"formula": "Ir3Ga", "space_group": "I4/mmm", "property": "optical response and colour of a metal", "method": {"name": "r²SCAN", "program": "dft", "known_error": "In our tests on 21 metals, its reflectance near 633 nm missed the measured one by 4 percentage points in the median, but by 19 to 28 in copper, TiN and AuAl₂, and in an earlier test by 38 in VN."}, "notes": ["The spectrum is that of independent particles, without local fields or spin–orbit coupling. The free electrons' damping isn't calculated, but taken as 0.1 eV. The transitions between bands are smeared by 0.1 eV, and their lifetimes, which would smooth peaks and dips, are left out.", "A reflectance is a flat surface's at normal incidence, and the colour is that of its mirror reflection in daylight. They and ε are means over polarisations. The film is free-standing and has that mean ε, and the sunlight is AM1.5G. The sphere is far smaller than the wavelength, and a value for a range is a mean over photon energy.", "The lowest plasmon is taken as the first energy at which ε₁ rises through zero with an ε₂ under 2, or under 5 if that zero is sharp. The strongest peak of energy loss can lie far higher. Over 8 eV ε₁ often grazes zero, so the plasmon can be many eV wide, and another zero could have counted. Its energy hasn't been tested against measurement."], "values": {"unscreened_plasma_energy_of_free_electrons_eV": 3.3, "least_unscreened_plasma_energy_over_polarisations_eV": 2.4, "polarisation_of_plasmon_and_onset": "across c", "lowest_plasmon_eV": 15.35, "interband_onset_eV": null, "reflectance_percent": {"450 nm": 59, "550 nm": 63, "633 nm": 62, "650 nm": 62}, "permittivity_at_633_nm": {"ε1": 7.8, "ε2": 40}, "interband_ε2": {"0.5 eV": 57, "0.75 eV": 51, "1 eV": 41, "1.25 eV": 47, "1.5 eV": 49, "2 eV": 40, "3 eV": 25, "5 eV": 8.5}, "colour_CIELAB": {"L*": 83, "a*": -1, "b*": 2, "C*": 2}, "sunlight_absorbed_by_an_opaque_piece_percent": 38, "daylight_through_a_10_nm_film_percent": 11, "width_of_hyperbolic_range_eV": 0.0, "absorption_of_a_small_sphere_in_water_um2_per_um3": {"400 to 700 nm": 8.5, "700 to 1350 nm": 2.7}, "mean_interband_ε2_from_800_to_2500_nm": 48}, "structure": {"cell": {"a": 3.888, "c": 7.491}, "sites": [["Ir", "2a", 0, 0, 0], ["Ir", "4d", 0, 0.5, 0.25], ["Ga", "2b", 0, 0, 0.5]], "relaxed_in": "r²SCAN", "starting_structure": "a calculated one from the Alexandria database"}, "ground_state": {"method": "r²SCAN", "program": "dft", "energy_above_hull_meV_per_atom": 67, "magnetic_order": "none"}, "notes_on_the_results": {"notes": ["The free electrons' plasma energy is 3.30 eV (3.7 across c and 2.4 along c). The plasmon is given for light polarised across c, where the crystal conducts best. That polarisation's ε₁ first rises through zero at 0.53 eV, but with an ε₂ of 65 that is too damped to count as a plasmon. The lowest zero that is sharp, or has little loss, is the plasmon at 15.35 eV.", "Up to 8 eV, the mean ε₂ of the transitions between bands has a local peak of 52 at 1.4 eV. For light polarised across c, the ε₂ of the transitions between bands is already over 1 at 0.3 eV, the lowest energy that is looked at, so no onset is given. A clear window, in which it stays under 1 just above the plasmon, is looked for only where the plasmon lies under 5 eV.", "At 633 nm, depending on the polarisation, it reflects 64% across c and 59% along c, a contrast of 5 points.", "The absorption of a small sphere of it in water has no strong, clear peak between 0.5 and 5 eV, but rises to 62 μm² per μm³ by 5 eV. The sphere's plasmon needs ε₁ near −3.5 and a small ε₂.", "From 6.30 eV to 7.47 eV, ε₁ is negative for one polarisation and positive for another, and that is the widest of several such stretches. But to count as hyperbolic it has to be larger in size than ε₂ in both, and no such range is 0.05 eV wide. Within that stretch it comes nearest at 6.68 eV, where ε is 0.87 + 6.6i across c and −1.5 + 6.6i along c.", "The remaining notes are on the crystal's structure and ground state.", "Spin–orbit coupling takes the ground state's density of states at the Fermi level from 0.45 to 0.54 per eV per atom."]}, "run_times": {"this_property": ["r²SCAN single point with independent-particle optics (4 atoms, 1,024 k-points, 67 bands, k·p interpolation between the k-points): 49 s on 4 vCPUs (AMD EPYC)."]}}